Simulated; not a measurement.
{"formula": "TiPdPb", "space_group": "F-43m", "property": "band gap under pressure", "method": {"name": "r²SCAN, from cells of slightly less and more volume with the shape and atoms relaxed, at 0 K", "program": "dft", "known_error": "In our tests of r²SCAN on nine mostly stiff crystals without moments, the gap's dE/d ln V was on average 1.0 eV from the measured one and its dE/dP 7 meV per GPa, though a soft crystal's error per GPa can be many times that."}, "notes": ["The slopes leave out spin–orbit coupling, which can change them.", "The remaining notes are on the crystal's structure and ground state.", "Without spin–orbit coupling, the gap in r²SCAN of a compound of Pb, Bi or Po can be far wider than the real one, as it is in PbTe and Bi₂Te₃."], "caution": "Some of these results are doubtful; see the notes after them.", "values": {"gap_slope_with_pressure_meV_per_GPa": 3.5, "gap_slope_with_log_volume_eV": -0.41, "least_direct_gap_slope_with_log_volume_eV": -1.84, "hydrostatic_bulk_modulus_GPa": 119}, "structure": {"cell": {"a": 6.268}, "sites": [["Ti", "4a", 0, 0, 0], ["Pd", "4c", 0.25, 0.25, 0.25], ["Pb", "4b", 0.5, 0.5, 0.5]], "relaxed_in": "r²SCAN", "starting_structure": "a calculated one from the Alexandria database"}, "ground_state": {"method": "r²SCAN", "program": "dft", "energy_above_hull_meV_per_atom": 0, "band_gap_eV": 0.44, "band_gap_with_spin_orbit_eV": 0.42, "magnetic_order": "none"}, "notes_on_the_results": {"notes": ["With 2% less and more volume (steps of 0.02 in ln V), and the shape and atoms relaxed, the pressure changes by +2.49 and −2.26 GPa, which is a bulk modulus of 119 GPa.", "The r²SCAN gap changes by +8 meV when squeezed and by −8 meV when stretched, so dE/d ln V is −0.41 eV and dE/dP is 3.5 meV per GPa.", "The least direct gap changes by +37 meV when squeezed and by −37 meV when stretched, so its dE/d ln V is −1.84 eV and its dE/dP is 15.5 meV per GPa.", "A slope of under 1 eV in the volume is within the method's error, so even its sign is unsure."]}, "run_times": {"this_property": ["r²SCAN relaxation in a fixed cell, 3 runs (3 atoms, 9×9×9 k-mesh, 1 step): 7 to 9 s each on 4 vCPUs (Intel Xeon), summing to 25 s.", "r²SCAN single point with band energies, 3 runs (3 atoms, 7×7×7 k-mesh, bands at 34 k-points): 7 to 8 s each on 4 vCPUs (Intel Xeon), summing to 23 s.", "Together these used 3.2 vCPU-minutes."]}}